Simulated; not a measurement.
{"material": "amorphous Sb₁₇Te₄₇Se₃₆", "nominal_atomic_percent": {"Sb": 17.0, "Se": 36.0, "Te": 47.0}, "how_its_cells_were_made": "A learned potential (a NEP) cooled 6 melts of about 100 atoms (starting temperature 1200 K) at 0.7 K/ps, under 0.3 GPa, and another, PET-MAD, annealed them. VASP, in r²SCAN+rVV10 without spin, then relaxed each glass's atoms and volume at 0 K. The melts were cooled under a load, which was chosen to bring six trial glasses near their measured densities. So fast a quench leaves more disorder than a real glass has, and the composition may really crystallise or unmix.", "cell": "Number 2 of 6. One cell's values scatter about the glass's.", "atoms_in_the_cell": {"Sb": 18, "Se": 37, "Te": 48}, "structure": {"method": "A learned potential's quench, last relaxed in r²SCAN+rVV10 by our DFT code.", "cubic_cell_side_angstrom": 14.988, "positions_angstrom": {"Sb": [[5.55, 14.71, 13.3], [12.44, 9.37, 1.06], [14.07, 5.35, 13.43], [1.98, 4.19, 6.0], [5.92, 4.88, 12.25], [0.13, 11.52, 3.33], [3.71, 1.81, 8.73], [1.1, 7.51, 1.71], [9.11, 14.85, 5.83], [11.24, 12.08, 4.15], [3.25, 10.96, 0.24], [9.76, 7.43, 3.74], [2.34, 2.63, 12.68], [8.15, 9.91, 0.41], [6.09, 11.41, 11.65], [4.91, 7.85, 14.13], [12.61, 0.26, 1.83], [14.28, 0.09, 5.12]], "Se": [[12.36, 9.74, 3.7], [0.76, 9.89, 0.58], [7.12, 0.79, 9.33], [11.87, 0.72, 4.31], [4.57, 9.04, 1.45], [7.4, 14.06, 7.74], [14.56, 12.83, 14.54], [9.04, 10.6, 3.45], [7.26, 8.76, 13.22], [3.43, 4.36, 8.19], [5.94, 10.75, 8.46], [10.07, 11.31, 14.17], [7.15, 7.64, 3.42], [4.93, 2.58, 11.62], [7.0, 5.1, 5.55], [8.69, 6.61, 10.33], [13.51, 7.03, 1.59], [1.78, 1.19, 10.38], [13.63, 1.02, 12.24], [2.5, 12.36, 3.92], [7.36, 4.69, 10.07], [6.12, 12.29, 14.19], [8.78, 0.38, 12.72], [1.59, 6.47, 14.15], [8.46, 12.38, 10.92], [11.67, 12.83, 1.63], [11.95, 7.42, 6.89], [0.05, 14.71, 2.53], [3.56, 9.76, 12.93], [4.69, 13.63, 11.11], [0.26, 5.78, 7.01], [10.13, 2.03, 0.59], [3.96, 6.37, 11.32], [7.67, 5.25, 0.55], [14.46, 3.22, 4.01], [2.2, 0.84, 6.83], [13.88, 12.49, 5.5]], "Te": [[4.78, 8.36, 9.84], [7.09, 11.57, 4.84], [5.65, 7.07, 7.49], [14.57, 2.46, 14.31], [2.25, 11.36, 9.67], [6.33, 5.32, 2.63], [3.35, 4.49, 0.03], [3.06, 8.56, 5.56], [2.87, 0.16, 14.46], [8.06, 2.55, 14.06], [7.74, 8.91, 7.36], [10.01, 10.55, 11.76], [10.59, 11.07, 7.26], [9.55, 6.41, 6.63], [7.27, 1.3, 4.0], [13.28, 5.14, 5.34], [12.83, 8.23, 12.6], [4.48, 0.72, 5.45], [14.48, 2.97, 9.68], [9.41, 1.3, 10.36], [13.13, 10.21, 8.63], [0.44, 8.89, 4.61], [2.84, 2.01, 3.29], [13.0, 12.15, 10.75], [1.0, 4.0, 1.93], [7.04, 3.02, 6.91], [0.79, 9.04, 9.7], [11.99, 4.4, 9.35], [5.71, 12.73, 2.76], [0.73, 5.03, 11.06], [12.55, 14.01, 13.37], [7.6, 14.49, 1.89], [12.86, 0.24, 7.95], [11.48, 4.02, 12.06], [10.09, 7.78, 0.75], [9.82, 6.27, 12.58], [12.41, 7.56, 9.51], [9.76, 2.33, 7.12], [4.87, 2.32, 1.48], [1.59, 13.07, 12.99], [2.26, 11.64, 6.5], [14.97, 13.31, 9.21], [11.46, 4.1, 1.14], [10.41, 4.63, 3.67], [4.77, 12.67, 7.04], [0.43, 9.23, 12.53], [10.61, 13.65, 8.37], [3.33, 6.1, 4.29]]}}, "density": {"method": "The volume that VASP's r²SCAN+rVV10 gave after the learned potential's quench.", "known_error": "It was about 4% under the measured density in 32 chalcogenide glasses and films.", "g_per_cm3": 5.54}, "thermal_conductivity": {"method": "Calculated by the harmonic theory of Allen and Feldman, in r²SCAN+rVV10 without spin, by our plane-wave PAW DFT code. That relaxed the cell's atoms again at its volume, to 0.003 eV/Å, and found its force constants by perturbation theory, at 300 eV and Γ. They were interpolated to 4×4×4 wavevectors. The long-ranged forces of the Born charges are left out in this cell, where the filled and empty levels at that k-point, which may be a defect's, lie within 0.5 eV, and the levels there are smeared by 0.05 eV. A mode's diffusivity sums its couplings to the others by the heat flux, and we gave that sum's delta function a Gaussian's standard deviation of 0.27 meV, which is four spacings of the lower half of the modes. The modes have Bose–Einstein statistics, and the structure is frozen at every temperature. Anharmonicity, the long free paths of sound waves, any electrons' heat and a film's interfaces are left out.", "known_error": "It usually reads low, and it failed its check on changes. For about 35 chalcogenide glasses and films at room temperature, it gave a median of about 0.75 of the measured value, and 0.6 to 1.15 for eight in ten. Most bulk selenides read about 0.7, as did Ge₂Sb₂Te₅, the best-measured film, while one laboratory's films and two Te-rich glasses mostly read high. It followed the changes among bulk Ge–Ga–Se glasses, but among like tellurides it did worse than assuming none. Other temperatures are unchecked, and many such glasses soften or crystallise below 600 K.", "cautions": ["Some of these results are doubtful; see the notes after them."], "at_300_k_w_per_m_k": 0.156, "along_x_y_and_z_at_300_k_w_per_m_k": [0.161, 0.144, 0.161], "by_temperature_w_per_m_k": {"100 K": 0.146, "150 K": 0.152, "200 K": 0.154, "250 K": 0.155, "300 K": 0.156, "400 K": 0.156, "500 K": 0.157, "600 K": 0.157}, "notes_on_the_results": {"cautions": ["In this cell, some interpolated modes away from Γ are imaginary, and are left out."]}}, "run_times": ["r²SCAN+rVV10 relaxation, perturbation theory and Allen–Feldman sums in our DFT code (103 atoms): 3,935 s on 16 vCPUs (AMD EPYC)."]}